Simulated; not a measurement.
{"reaction": "Co(acac)(C2H4)2 + NH3 → Co(NH2)(C2H4)2 + Hacac", "what": "Exchange of acac in (acetylacetonato)bis(ethylene)cobalt with NH3, in the gas", "ligands": {"acac": "acetylacetonato", "C2H4": "ethylene", "NH2": "amido"}, "about": "Each species is calculated as one uncharged molecule in vacuum, in its lowest form found, whatever its form in a real solid, liquid or vapour. Molecules are chosen to fill series, and some have never been made.", "series": ["Exchange of acac in M(acac)(C2H4)2 with NH3, in the gas", "Exchange of X in Co(C2H4)2X with NH3, in the gas"], "method": {"program": "The DFT code, in Gaussian basis sets, with all electrons and scalar relativity (X2C).", "structures": "Shapes, conformers and spins were searched with the learned potential OrbMol-v2. The lowest few of each spin were then relaxed in PBE0-D3(BJ), which also gave the harmonic vibrations. That used x2c-TZVPPall on C and H, and the energies' basis on other atoms.", "energies": "Single points on those structures, each with a search for lower electronic states, in x2c-TZVPPall (quadruple zeta from K on) with added diffuse functions, and with no counterpoise correction. Open shells are unrestricted, and so is a singlet where that lowers it. Each species has the spin that is lowest in ωB97M-V, which is the main method. ωB97M(2) is a double hybrid. Its second-order term can fail badly for a partly filled d shell, above all in the first row.", "CCSD(T)": "On restricted Hartree–Fock orbitals, in x2c-TZVPPall, plus MP2's change on going to x2c-QZVPPall with added diffuse functions. Hf to Hg instead have cc-pwCVTZ-PP and cc-pwCVQZ-PP, with core potentials. The valence is correlated, with any shells just under it, and the rest is frozen. It isn't extrapolated to a complete basis.", "thermal_terms": "An ideal gas at 1 bar, of rigid rotors with PBE0-D3(BJ)'s unscaled harmonic vibrations. The entropy of modes under about 100 cm⁻¹ is damped by Grimme's formula. Only one conformer counts, so entropies and free energies of floppy molecules are rough. All the methods share these terms, and the spin–orbit shift.", "charges_and_bond_orders": "Intrinsic charges and spin populations come from the DFT code's own form of intrinsic atomic orbitals, and bond orders are Wiberg–Mayer indices in similar orbitals.", "spin_orbit_coupling": "Only degenerate radicals' first-order lowering is counted, from their PBE0 orbitals, or for a free atom from the DFT code's built-in PBE atom."}, "check_against_measurements": "This reaction counts as unchecked, as the check had too few cases like it. On 30 measured exchange enthalpies (nearly all the mean, per ligand, of replacing all of a centre's halides, methyls or hydrides with HF or water), ωB97M-V is off by a mean of 5 kJ/mol (11%), and passes the marks that were set beforehand.", "check_of_the_search": "Of 139 random reactions that were searched again, with 2.5 times the effort and other random starts, 0 of 263 species and 2 of 32 saddles came out over 4 kJ/mol lower. The largest fall in a barrier was 41 kJ/mol (13%). The reaction enthalpies moved by a mean of 0.1 kJ/mol (0.04%). That leaves out 1 whose repeat hadn't ended.", "doubts": ["Some of these results are doubtful; see the notes after them."], "products_less_reactants": {"enthalpy_at_298_K_kJ_per_mol": {"ωB97M-V": 125.5, "PBE0-D3(BJ)": 116.8, "r²SCAN-D4": 115.6, "ωB97M(2)": 121.9, "CCSD(T)": 131.6}, "agreement": "The 5 values agree on its sign. They span 16 kJ/mol, or 13% of ωB97M-V's.", "its_parts_kJ_per_mol": {"ωB97M-V electronic energy": 128.6, "spin–orbit shift": 0.0, "PBE0-D3(BJ) zero-point energy": 0.8, "heating to 298 K": -3.9}, "PBE0-D3(BJ)_entropy_at_298_K_J_per_mol_K": 45, "ωB97M-V_Gibbs_energy_at_1_bar_kJ_per_mol": {"298 K": 112, "500 K": 101, "700 K": 90}, "D3(BJ)_dispersion's_part_of_PBE0's_value_kJ_per_mol": 9.5}, "barrier": {"path": "One step, in the reactant's spin, in which one molecule of the co-reactant binds to the centre, and passes a hydrogen to the leaving ligand's donor atom. No other mechanism was searched, and one may be faster. Any complex of the two reactants isn't calculated here. Where a Lewis acid meets a base such as NH3 or H2O, the barrier from their complex can be higher by 100 kJ/mol or more.", "no_result": "In 32 tries the learned potential OrbMol-v2 found no saddle point that joins these reactants and products. That doesn't show that there is none."}, "species": [{"species": "Co(acac)(C2H4)2", "name": "(acetylacetonato)bis(ethylene)cobalt", "formula": "C9H15CoO2", "spin": "triplet", "⟨S²⟩_in_ωB97M-V": 2.072, "spins_tried": ["singlet", "triplet"], "electronic_energies_of_other_low_spins_over_this_one_kJ_per_mol": {"singlet": {"ωB97M-V": 40.5, "PBE0-D3(BJ)": 48.8, "r²SCAN-D4": 17.1, "ωB97M(2)": -69.8}}, "starts_relaxed": {"by the learned potential": 66, "by DFT, until clearly higher": 5}, "in_PBE0-D3(BJ)": {"bonds_to_the_centre": [{"ligand": "acac", "count": 1, "binds": "by 2 of its 2 possible donor atoms", "distances_Å": {"Co–O": [1.922, 2.025]}, "sum_of_those_bonds'_orders": 0.52, "ligand's_intrinsic_charge_e": -0.7}, {"ligand": "C2H4", "count": 2, "binds": "by 2 of its 2 possible donor atoms", "distances_Å": {"Co–C": [2.059, 2.153]}, "sum_of_those_bonds'_orders": 0.71, "ligand's_intrinsic_charge_e": -0.2}], "angles_degrees": {"C2H4–Co–C2H4": [115], "C2H4–Co–O": [99, 120], "O–Co–O": [95]}, "centre's_charge_e": {"intrinsic": 1.1, "Bader": 0.99}, "centre's_intrinsic_spin_population": 2.08, "dipole_moment_D": 0.42, "highest_filled_level_eV": -5.61, "orbital_gap_eV": 4.69, "zero_point_energy_kJ_per_mol": 577.9, "entropy_at_298_K_J_per_mol_K": 523, "strongest_harmonic_infrared_bands_[cm⁻¹,km/mol]": [[1294, 110], [1451, 192], [1510, 159], [1568, 403], [1652, 511]], "atoms_Å": "Co 0.000 0.000 0.000; C 2.164 -3.280 -1.480; C 1.801 -1.853 -1.187; O 0.726 -1.698 -0.532; C 2.642 -0.836 -1.641; C 2.452 0.545 -1.454; C 3.475 1.489 -2.023; O 1.490 1.082 -0.845; H 2.263 -3.824 -0.538; H 1.350 -3.750 -2.036; H 3.088 -3.369 -2.047; H 3.523 -1.139 -2.188; H 3.886 2.098 -1.215; H 2.982 2.171 -2.718; H 4.285 0.975 -2.536; C -1.579 0.170 -1.312; C -1.518 1.376 -0.660; H -1.071 0.021 -2.259; H -2.326 -0.572 -1.053; H -2.234 1.620 0.113; H -0.949 2.204 -1.064; C -0.064 1.249 1.751; C 0.425 -0.005 2.015; H 0.599 2.068 1.502; H -1.071 1.519 2.040; H -0.190 -0.760 2.495; H 1.492 -0.204 2.000"}}, {"species": "NH3", "name": "ammonia", "formula": "H3N", "smiles": "N", "spin": "singlet"}, {"species": "Co(NH2)(C2H4)2", "name": "amidobis(ethylene)cobalt", "formula": "C4H10CoN", "spin": "triplet", "⟨S²⟩_in_ωB97M-V": 2.047, "spins_tried": ["singlet", "triplet"], "electronic_energies_of_other_low_spins_over_this_one_kJ_per_mol": {"broken-symmetry singlet (a mixture of spins, with ⟨S²⟩ = 0.89 in ωB97M-V)": {"ωB97M-V": 74.3, "PBE0-D3(BJ)": 69.8, "r²SCAN-D4": 74.0, "ωB97M(2)": 45.0}}, "starts_relaxed": {"by the learned potential": 38, "by DFT, until clearly higher": 4}, "in_PBE0-D3(BJ)": {"bonds_to_the_centre": [{"ligand": "NH2", "count": 1, "distances_Å": {"Co–N": 1.83}, "bond_order": 0.66, "relaxed_force_constant_N_per_m": 300, "ligand's_intrinsic_charge_e": -0.57}, {"ligand": "C2H4", "count": 2, "binds": "by 2 of its 2 possible donor atoms", "distances_Å": {"Co–C": [2.036, 2.095]}, "sum_of_those_bonds'_orders": 0.74, "ligand's_intrinsic_charge_e": -0.25}], "angles_degrees": {"C2H4–Co–C2H4": [121], "C2H4–Co–N": [118]}, "centre's_charge_e": {"intrinsic": 1.06, "Bader": 0.88}, "centre's_intrinsic_spin_population": 2.02, "dipole_moment_D": 1.49, "highest_filled_level_eV": -5.84, "orbital_gap_eV": 4.88, "zero_point_energy_kJ_per_mol": 346.5, "entropy_at_298_K_J_per_mol_K": 393, "strongest_harmonic_infrared_bands_[cm⁻¹,km/mol]": [[307, 101], [354, 50], [645, 78], [1281, 81], [1556, 28]], "atoms_Å": "Co 0.000 0.000 0.000; N 0.488 1.734 0.322; H -0.125 2.532 0.275; H 1.415 2.045 0.565; C 0.957 -1.853 -0.196; C 1.863 -0.813 -0.124; H 0.699 -2.423 0.691; H 0.731 -2.335 -1.138; H 2.352 -0.424 -1.008; H 2.317 -0.545 0.824; C -1.697 -1.015 -0.689; C -1.835 0.354 -0.809; H -1.485 -1.634 -1.551; H -2.107 -1.538 0.169; H -2.344 0.925 -0.039; H -1.702 0.857 -1.758"}}, {"species": "Hacac", "name": "acetylacetone (enol)", "formula": "C5H8O2", "smiles": "CC(=O)/C=C(/C)O", "spin": "singlet"}], "notes_on_the_results": {"doubts": ["The methods disagree on the spin of Co(acac)(C2H4)2: the singlet is lower in ωB97M(2). Every value is for the triplet.", "CCSD(T) is unsure for Co(NH2)(C2H4)2, whose T1 diagnostic is 0.044."]}, "run_times": ["search over shapes, conformers and spins, with the learned potential OrbMol-v2, 4 runs (4 to 27 atoms): 11 to 490 s each on 4 vCPUs (AMD EPYC).", "PBE0-D3(BJ) relaxations and vibrations, in the DFT code (27 atoms): 1,224 s on 16 vCPUs (AMD EPYC).", "single points in four functionals, with PBE0's charges and bond orders, in the DFT code, 2 runs (27 atoms): 320 to 406 s each on 16 vCPUs (AMD EPYC).", "PBE0-D3(BJ) relaxations and vibrations, in the DFT code, 2 runs (4 to 15 atoms): 7 to 47 s each on 4 vCPUs (AMD EPYC).", "single points in four functionals, with PBE0's charges and bond orders, in the DFT code, 2 runs (4 to 15 atoms): 15 to 66 s each on 4 vCPUs (AMD EPYC).", "PBE0-D3(BJ) relaxations and vibrations, in the DFT code (16 atoms): 801 s on 8 vCPUs (AMD EPYC).", "single points in four functionals, with PBE0's charges and bond orders, in the DFT code, 2 runs (16 atoms): 155 to 256 s each on 8 vCPUs (AMD EPYC).", "CCSD(T) in a triple-zeta basis, and MP2 in a quadruple-zeta one, in the DFT code (27 atoms): 248 s on one H200.", "CCSD(T) in a triple-zeta basis, and MP2 in a quadruple-zeta one, in the DFT code (4 atoms): 3 s on 4 vCPUs (AMD EPYC).", "CCSD(T) in a triple-zeta basis, and MP2 in a quadruple-zeta one, in the DFT code, in which at least one calculation stopped for want of memory (16 atoms): 619 s on 16 vCPUs (AMD EPYC).", "CCSD(T) in a triple-zeta basis, and MP2 in a quadruple-zeta one, in the DFT code (16 atoms): 505 s on 32 vCPUs (AMD EPYC).", "CCSD(T) in a triple-zeta basis, and MP2 in a quadruple-zeta one, in the DFT code (15 atoms): 54 s on 16 vCPUs (AMD EPYC).", "search for the saddle point, with the learned potential OrbMol-v2 (31 atoms): 1,192 s on 4 vCPUs (AMD EPYC)."]}